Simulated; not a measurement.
{"formula": "Mn3O4F2", "space_group": "P2_1/c", "property": "band gap", "method": {"name": "HSE06, without phonons or spin–orbit coupling", "program": "dft", "known_error": "In our tests on 44 magnetic insulators of 3d metals, HSE06 missed the measured gap, mostly an edge of absorption, by 0.7 eV on average, and was usually too wide."}, "notes": ["Those differ slightly, which adds to the error of any difference between the runs, and can by itself fail a check.", "The least direct gap is taken within one spin.", "HSE06's band edges were sought on its k-mesh, at points where the ground state's bands lie at or near their edges, and where its own levels pointed to a narrower gap. So a place that symmetry doesn't fix is usually taken from those bands, and is only rough.", "HSE06 can hold up moments and open a false gap in a compound that is really a metal, as many with one d electron or a mixed valence are.", "Coordinates of k are in the reciprocal axes of the conventional cell.", "The remaining notes are on the crystal's structure and ground state.", "r²SCAN+U can choose the wrong magnetic order, or give one to a crystal that really has none."], "caution": "The crystal's structure or ground state is in some doubt; see the notes after the results.", "values": {"band_gap_eV": 1.07, "gap_type": "indirect", "valence_top_at": "near k = (0.24, 0.35, −0.15)", "conduction_bottom_at": "near k = (0.14, 0.12, −0.6)", "least_direct_gap_eV": 1.29, "least_direct_gap_at": "zone-boundary point k = (0, 0.5, 0.5)", "sizes_of_the_largest_moments_within_atomic_spheres_μB": {"Mn": 3.43}}, "structure": {"cell": {"a": 4.531, "b": 4.539, "c": 10.115, "beta": 116.61}, "sites": [["Mn", "2a", 0, 0, 0], ["Mn", "4e", 0.31, 0.0253, 0.3406], ["O", "4e", 0.0161, 0.17, 0.8288], ["O", "4e", 0.3113, 0.6966, 0.0015], ["F", "4e", 0.3798, 0.2351, 0.1797]], "relaxed_in": "r²SCAN+U (U = 1.7 eV on Mn)", "starting_structure": "a calculated one from the Materials Project"}, "ground_state": {"method": "r²SCAN+U", "program": "dft", "energy_above_hull_meV_per_atom": 52, "band_gap_eV": 0.0, "magnetic_order": "ferromagnetic"}, "notes_on_the_results": {"notes": ["Both edges belong to the majority spin.", "The structure was relaxed as a metal's, since r²SCAN+U leaves it no gap.", "The remaining notes are on the crystal's structure and ground state.", "Another structure of this formula, one from the Materials Project in space group P-1, lies 16 meV per atom below the crystal.", "The gap depends on the magnetic order: on the k-points of the final runs in r²SCAN+U, an order with opposed spins at +14.4 meV per Mn has a gap of about 0.6 eV, where the given order has none.", "A distortion to a lower symmetry strains the crystal by up to 1.5% and shifts atoms by up to 0.10 Å, which is averaged out in the structure that is given.", "The crystal comes out as a metal with its U, which suits insulators: a U favours moments, and an order of charges or orbitals that would open a gap can be missed.", "r²SCAN+U can leave a compound of trivalent Mn without a gap, and in another magnetic order, where the real one is an insulating antiferromagnet.", "The search for its ground state included starts in which octahedra of Mn had been given a Jahn–Teller distortion. Other distortions weren't searched for, so the crystal may be unstable against one.", "Its competing phases had fewer starts in their searches, so one with Mn may have a lower state too, which would raise the energy above the hull."]}, "run_times": {"this_property": ["HSE06 single point with band energies, 2 runs (18 atoms, 72 k-points, spin-polarised): 2.3 min (bands at 8 k-points) and 2.4 min (bands at 7 k-points) on 16 vCPUs (Intel Xeon).", "PBEsol+U single point (18 atoms, 18 k-points, spin-polarised): 8 s on 4 vCPUs (Intel Xeon).", "PBEsol+U single point, 5 runs (18 atoms, 18 k-points, spin-polarised): 5 to 8 s each on 16 vCPUs (Intel Xeon), summing to 32 s.", "PBEsol+U search for the lowest filling of the orbitals (18 atoms, 18 k-points, spin-polarised, light settings): 18 s on 4 vCPUs (Intel Xeon).", "HSE06 single point with band energies (18 atoms, 72 k-points, bands at 8 k-points, spin-polarised): 21 min on 16 vCPUs (Intel Xeon).", "Together these used 7.1 vCPU-hours."]}}